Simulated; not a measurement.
{"series": "HfBr3* → HfBr2* + Br*, on the clean faces of conductors", "what_changes": "the face", "about": "These values are gathered from the members' own records, and the series may have further members that aren't given here. A pair of members is compared in the methods that have both. The methods disagree on it if two put it in opposite orders, each by more than any stated margin, and it's otherwise too close to tell if one is within that margin. Signs are counted likewise. A percentage is null where the mean size is within the margin. Agreement between methods doesn't show that they're right.", "quantities": [{"quantity": "the reaction's energy, in eV", "methods_and_checks": ["Plane-wave PAW DFT. rev-vdW-DF2 made the structures and vibrations, from starts that learned potentials proposed, and r²SCAN+rVV10, optB88-vdW and RPBE are single points on those structures. optB88-vdW is close kin to rev-vdW-DF2, so their agreement shows little, and RPBE has no dispersion, so it binds large fragments too weakly. A star marks what is adsorbed. Each fragment is alone in its cell on a clean face, where a film that grows is crowded and rough. Energies are electronic, with no zero-point energy unless they say so. Against 9 binding energies of H, O and small molecules on Ru, Rh and Ir, derived from measurements, the mean absolute error was 0.33 eV (29% of the mean size) in rev-vdW-DF2, 0.49 (43%) in r²SCAN+rVV10, 0.33 (29%) in optB88-vdW and 0.29 (25%) in RPBE. In rev-vdW-DF2, all of them were too strong. RPBE's error is mostly that of NH₃ and two alkanes, which it binds too weakly or not at all. In rev-vdW-DF2, 7 differences between them of over 0.2 eV (0.61 on average) were 25% off, and 100% had the right sign. So rev-vdW-DF2 missed our pass mark (0.2 eV and 25%, with differences under 50% off and 85% right in sign). Trends between faces are barely tested. No measured case had a halogen, a precursor or a large ligand, or was on Mo or a compound. In all 26 whole reactions that were checked against tabulated enthalpies (of metal halides, carbonyls and RuO₄), all four methods put the way from the gaseous precursor to the film too far uphill, by a mean 1.6 to 1.9 eV a molecule (47% to 57% of the mean size). Their spread doesn't show this error, and how it's shared among the steps is unknown."], "members": [{"member": "HfN(100)", "rev-vdW-DF2": -0.12, "r²SCAN+rVV10": -0.13, "optB88-vdW": -0.18, "RPBE": -0.3}, {"member": "HfSi(210)", "rev-vdW-DF2": 0.52, "r²SCAN+rVV10": 0.62, "optB88-vdW": 0.5, "RPBE": 0.38}], "agreement": {"margin": 0.05, "all methods but RPBE": {"on_each_member's_sign": {"agree": 2, "disagree": 0}, "on_each_pair's_order": {"agree": 1, "disagree": 0}}, "all methods": {"on_each_member's_sign": {"agree": 2, "disagree": 0}, "on_each_pair's_order": {"agree": 1, "disagree": 0}}, "r²SCAN+rVV10 against rev-vdW-DF2": {"on_each_member's_sign": {"agree": 2, "disagree": 0}, "on_each_pair's_order": {"agree": 1, "disagree": 0}, "mean_difference": 0.045, "mean_absolute_difference_as_percent_of_the_mean_size": 17.2, "mean_absolute_difference_in_changes_between_members_as_percent_of_their_mean_size": 17.2}, "optB88-vdW against rev-vdW-DF2": {"on_each_member's_sign": {"agree": 2, "disagree": 0}, "on_each_pair's_order": {"agree": 1, "disagree": 0}, "mean_difference": -0.04, "mean_absolute_difference_as_percent_of_the_mean_size": 12.5, "mean_absolute_difference_in_changes_between_members_as_percent_of_their_mean_size": 6.2}, "RPBE against rev-vdW-DF2": {"on_each_member's_sign": {"agree": 2, "disagree": 0}, "on_each_pair's_order": {"agree": 1, "disagree": 0}, "mean_difference": -0.16, "mean_absolute_difference_as_percent_of_the_mean_size": 50.0, "mean_absolute_difference_in_changes_between_members_as_percent_of_their_mean_size": 6.2}}}, {"quantity": "the barrier, as the rise from the reactants to the highest of them, the top and the products, in eV", "methods_and_checks": ["Plane-wave PAW DFT. rev-vdW-DF2 made the structures and vibrations, from starts that learned potentials proposed, and r²SCAN+rVV10, optB88-vdW and RPBE are single points on those structures. optB88-vdW is close kin to rev-vdW-DF2, so their agreement shows little, and RPBE has no dispersion, so it binds large fragments too weakly. A star marks what is adsorbed. Each fragment is alone in its cell on a clean face, where a film that grows is crowded and rough. Energies are electronic, with no zero-point energy unless they say so. Against 15 barriers of small molecules on Ru, Rh, Ir and NiAl, derived from measurements (three are those of functionals that match molecular beams, one of them RPBE), the mean absolute error was 0.41 eV (46% of the mean size) in rev-vdW-DF2, 0.50 (55%) in r²SCAN+rVV10, 0.35 (39%) in optB88-vdW and 0.16 (18%) in RPBE. On average rev-vdW-DF2 put the 7 from the gas 0.56 eV (77%) too low, the 5 splittings on the surface 0.29 eV (31%) too low and the 3 recombinations 0.28 eV (22%) too high. In rev-vdW-DF2, 29 differences between them of over 0.2 eV (0.87 on average) were 58% off, and 86% had the right sign. So rev-vdW-DF2 missed our pass mark (0.2 eV and 25%, with differences under 50% off and 85% right in sign). RPBE met it. Trends between faces are barely tested. No measured case had a halogen, a precursor or a large ligand, or was on Mo or a silicide. In all 26 whole reactions that were checked against tabulated enthalpies (of metal halides, carbonyls and RuO₄), all four methods put the way from the gaseous precursor to the film too far uphill, by a mean 1.6 to 1.9 eV a molecule (47% to 57% of the mean size). Their spread doesn't show this error, and how it's shared among the steps is unknown."], "members": [{"member": "HfN(100)", "rev-vdW-DF2": 0.28, "r²SCAN+rVV10": 0.35, "optB88-vdW": 0.23, "RPBE": 0.29}, {"member": "HfSi(210)", "note": "On a rigid slab the saddle has no imaginary mode, so its lowest one is left out of the rates.", "rev-vdW-DF2": 0.6, "r²SCAN+rVV10": 0.71, "optB88-vdW": 0.62, "RPBE": 0.65}], "agreement": {"margin": 0.05, "all methods but RPBE": {"on_each_member's_sign": {"agree": 2, "disagree": 0}, "on_each_pair's_order": {"agree": 1, "disagree": 0}}, "all methods": {"on_each_member's_sign": {"agree": 2, "disagree": 0}, "on_each_pair's_order": {"agree": 1, "disagree": 0}}, "r²SCAN+rVV10 against rev-vdW-DF2": {"on_each_member's_sign": {"agree": 2, "disagree": 0}, "on_each_pair's_order": {"agree": 1, "disagree": 0}, "mean_difference": 0.09, "mean_absolute_difference_as_percent_of_the_mean_size": 20.5, "mean_absolute_difference_in_changes_between_members_as_percent_of_their_mean_size": 12.5}, "optB88-vdW against rev-vdW-DF2": {"on_each_member's_sign": {"agree": 2, "disagree": 0}, "on_each_pair's_order": {"agree": 1, "disagree": 0}, "mean_difference": -0.015, "mean_absolute_difference_as_percent_of_the_mean_size": 8.0, "mean_absolute_difference_in_changes_between_members_as_percent_of_their_mean_size": 21.9}, "RPBE against rev-vdW-DF2": {"on_each_member's_sign": {"agree": 2, "disagree": 0}, "on_each_pair's_order": {"agree": 1, "disagree": 0}, "mean_difference": 0.03, "mean_absolute_difference_as_percent_of_the_mean_size": 6.8, "mean_absolute_difference_in_changes_between_members_as_percent_of_their_mean_size": 12.5}}}]}